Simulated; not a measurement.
{"formula": "AgMo6Se6", "space_group": "C2/m", "property": "electric field gradients and quadrupole couplings", "method": {"name": "r²SCAN+rVV10", "program": "dft", "known_error": "In our tests on 74 crystals, 83 quadrupole couplings of various elements lay typically 10% from the measured ones, and within 25% four times in five, though small ones can be far off."}, "notes": ["The gradients are for atoms at rest. Vzz is the tensor's principal value of largest size. A coupling is the size of eQVzz/h, for the isotope's tabulated quadrupole moment Q (Stone, IAEA, INDC(NDS)-0833, 2021). A site's number counts its element's sites in the structure's order."], "caution": "Some of these results are doubtful; see the notes after them.", "values": {"sites": {"Ag": {"Vzz_1e21_V_per_m2": -6.69, "asymmetry": 0.37}, "Mo1": {"Vzz_1e21_V_per_m2": -5.03, "asymmetry": 0.54, "Vzz_axis": "along b", "isotope": "95Mo", "quadrupole_coupling_size_MHz": 2.68, "highest_NQR_line_MHz": 0.765}, "Mo2": {"Vzz_1e21_V_per_m2": 5.79, "asymmetry": 0.88, "Vzz_axis": "at 85° to its shortest bond (to Se)", "isotope": "95Mo", "quadrupole_coupling_size_MHz": 3.08, "highest_NQR_line_MHz": 0.831}, "Mo3": {"Vzz_1e21_V_per_m2": -6.26, "asymmetry": 0.29, "Vzz_axis": "along b", "isotope": "95Mo", "quadrupole_coupling_size_MHz": 3.33, "highest_NQR_line_MHz": 0.983}, "Se1": {"Vzz_1e21_V_per_m2": 5.96, "asymmetry": 0.36}, "Se2": {"Vzz_1e21_V_per_m2": -5.13, "asymmetry": 0.81}, "Se3": {"Vzz_1e21_V_per_m2": -7.64, "asymmetry": 0.28}}}, "structure": {"cell": {"a": 16.422, "b": 4.457, "c": 8.58, "beta": 117.11}, "sites": [["Ag", "2a", 0, 0, 0], ["Mo", "4i", 0.1484, 0, 0.378], ["Mo", "4i", 0.2854, 0, 0.7001], ["Mo", "4i", 0.3194, 0, 0.4239], ["Se", "4i", 0.1174, 0, 0.6501], ["Se", "4i", 0.184, 0, 0.1046], ["Se", "4i", 0.455, 0, 0.7399]], "relaxed_in": "r²SCAN+rVV10", "starting_structure": "a guess, made by putting other elements into another crystal's structure, and relaxing or resizing it with learned potentials"}, "ground_state": {"method": "r²SCAN+rVV10", "program": "dft", "energy_above_hull_meV_per_atom": 70, "magnetic_order": "none"}, "notes_on_the_results": {"notes": ["By Löwdin's projections, Mo1's d orbitals hold 5.24 electrons, and dxy + dx²−y² − (dxz + dyz)/2 − dz² is +0.04, with z along the axis of Vzz; Mo2's d orbitals hold 5.19 electrons, and dxy + dx²−y² − (dxz + dyz)/2 − dz² is −0.03, with z along the axis of Vzz; Mo3's d orbitals hold 5.18 electrons, and dxy + dx²−y² − (dxz + dyz)/2 − dz² is +0.04, with z along the axis of Vzz. These counts move charge from anions to cations, so they compare only between sites with like neighbours, and to about 0.03 electron. A positive imbalance makes Vzz more positive, but uneven p orbitals, which aren't counted, often outweigh it.", "At Ag, Se1, Se2 and Se3, a coarser mesh of k-points may change the gradient by up to a quarter, or by 0.04 × 10²¹ V/m² where it is small.", "Where the asymmetry is near 1, Vzz's sign and axis say little."]}, "run_times": {"this_property": ["r²SCAN+rVV10 single point with electric field gradients, 2 runs (13 atoms): 17 s (384 k-points) and 30 s (768 k-points) on 16 vCPUs (AMD EPYC).", "r²SCAN+rVV10 single point (13 atoms, 384 k-points): 29 s on 16 vCPUs (AMD EPYC).", "Together these used 20 vCPU-minutes."]}}